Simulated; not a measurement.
{"material": "amorphous Be₀.₆Sr₀.₄O₁ on monolayer MoTe₂", "family": "amorphous insulators on monolayer channels", "design": {"channel": "MoTe2", "host": "Be", "guest": "Sr", "share": 0.4, "nitrogen": 0}, "what": "one periodic stack of amorphous Be₀.₆Sr₀.₄O₁ and monolayer MoTe₂, with two interfaces", "formula": "Be51Mo12Sr34H8O89Te24", "method": "A stack is periodic, with one perfect trigonal prismatic sheet of 12 formula units between the two faces of a film of the insulator. The film was melted and quenched alone by the learned potential PET-MAD, with every mass set to 25 u, and four hydrogens on each face, which extra anions balance (two H₂O in an oxide). Restraints kept it within 21 Å, the anions apart, and each hydrogen on an anion near its face. That potential, with D3's dispersion, laid the sheet on the film and set the stack's height. Then r²SCAN+rVV10 relaxed its atoms for up to about eight steps at Γ, and r²SCAN at one other k-point lined up the sheet and the film's middle by the potentials at their atoms. The insulator's edges are medians over 6 cells of the glass alone, which PET-MAD quenched and r²SCAN relaxed. They are from PBE0 with 1/ε∞ of exact exchange, in one snapshot of PET-MAD's zero-point and 300 K vibrations. The sheet is cut from the 2H crystal, as r²SCAN+rVV10 relaxes that. Its edges are the free sheet's in HSE06, each moved as spin–orbit coupling moves r²SCAN's. The code is our DFT code, but for the crystal, the spin–orbit shifts and the glass's ε∞, which are VASP's.", "check_against_measurements": {"summary": "This method failed its check, against 20 barriers for holes by photoemission on MoS₂ and WS₂ of one or more layers. A change of insulator was 1.31 eV off (root mean square), where 0.5 was allowed and predicting no change gives 1.28. The values were 1.0 eV off, and the worst, one each of TiO₂ and ZnO, 2.5 eV. Three changes of channel on silica were 0.95 eV off, against 0.57. Six conduction edges by internal photoemission were from 0.4 eV too low to 1.4 eV too high. These figures are from before hydrogen was tethered to the anions in the melt. The channel's gap, which the barrier for electrons subtracts, is unchecked, as are the density, the permittivity and the bonds.", "properties": {}}, "caveats": ["The barriers rest on the dipoles of the film's faces, which the potential and the assumed amount of hydrogen set, and the standard errors leave that out. The potential feels no long-range field, and nothing keeps a film unpolarised. So a stack's barriers are for the film's middle, between faces whose own can differ by 2 eV. An insulator that is grown on a sheet may meet it quite differently, and its screening of the sheet's gap isn't included.", "A stack has a gap if r²SCAN gives it over 0.3 eV at its one k-point. The others are averaged in, and the mean is unsound if they are the majority.", "By our own rule, a cell is partly crystallised if its cations' strongest Bragg peak is over half a perfect crystal's. Glassy ones have 0.15 to 0.4 of it, and some lie between.", "The hybrid's gaps of these glasses can miss those of real films by about 2 eV either way. Silica's is 9.9 eV against a measured 8.9 (Afanas'ev and Stesmans, 2000).", "The quick quench leaves defects in some films, such as molecules of water, or silicon with under four anions."], "this_stack": {"electron_barrier_ev": 3.281, "hole_barrier_ev": 1.54, "r2scan_gap_at_one_k_point_ev": 1.477}, "mean_of_all_stacks": {"electron_barrier_ev": 3.3, "hole_barrier_ev": 1.53, "percent_with_a_gap": 100.0}, "partly_crystallised": false, "strongest_bragg_peak_of_the_cations": 0.098, "closest_pair_across_without_hydrogen": {"atoms": "Te–O", "angstrom": 3.11}, "hydrogens_on_no_anion": 0, "oxygens_with_two_or_more_hydrogens": 0, "quench_ps": 15.0, "structure_from_learned_potential": {"lattice_angstrom": [[12.271, 0.0, 0.0], [-6.135, 10.627, 0.0], [0.0, 0.0, 26.328]], "sites_fractional": [["Mo", 0.1871, 0.6776, 0.0627], ["Te", 0.8554, 0.3444, 0.9947], ["Te", 0.8517, 0.3436, 0.1315], ["Mo", 0.3545, 0.013, 0.0619], ["Te", 0.021, 0.6772, 0.9942], ["Te", 0.0222, 0.6785, 0.1315], ["Mo", 0.1928, 0.179, 0.0643], ["Te", 0.856, 0.8458, 0.9945], ["Te", 0.8545, 0.8423, 0.1303], ["Mo", 0.3548, 0.5111, 0.063], ["Te", 0.0248, 0.1791, 0.9987], ["Te", 0.0231, 0.1792, 0.1304], ["Mo", 0.5228, 0.8451, 0.062], ["Te", 0.1858, 0.508, 0.9961], ["Te", 0.1886, 0.5127, 0.1313], ["Mo", 0.5218, 0.3453, 0.0625], ["Te", 0.1879, 0.0125, 0.9944], ["Te", 0.189, 0.0101, 0.1317], ["Mo", 0.6881, 0.6787, 0.0618], ["Te", 0.3548, 0.3443, 0.9945], ["Te", 0.3578, 0.3468, 0.1318], ["Mo", 0.853, 0.0099, 0.0634], ["Te", 0.5203, 0.6772, 0.9938], ["Te", 0.5228, 0.6789, 0.1301], ["Mo", 0.688, 0.1769, 0.0623], ["Te", 0.3545, 0.8445, 0.9942], ["Te", 0.3556, 0.847, 0.1294], ["Mo", 0.856, 0.5119, 0.0632], ["Te", 0.5221, 0.1787, 0.9934], ["Te", 0.5209, 0.178, 0.13], ["Mo", 0.023, 0.8452, 0.0627], ["Te", 0.6895, 0.5114, 0.9945], ["Te", 0.6881, 0.5129, 0.1305], ["Mo", 0.0203, 0.3464, 0.0642], ["Te", 0.6899, 0.0115, 0.9936], ["Te", 0.6864, 0.0099, 0.1309], ["Be", 0.8756, 0.5292, 0.577], ["Be", 0.1041, 0.3445, 0.8056], ["O", 0.3316, 0.7305, 0.7795], ["Be", 0.9151, 0.2683, 0.8752], ["O", 0.44, 0.3765, 0.3253], ["Sr", 0.6481, 0.2531, 0.495], ["O", 0.1299, 0.0161, 0.8191], ["O", 0.7483, 0.7222, 0.7956], ["O", 0.1884, 0.8362, 0.8053], ["Be", 0.3607, 0.2672, 0.3624], ["O", 0.1857, 0.6409, 0.3194], ["Be", 0.1918, 0.9495, 0.6191], ["O", 0.8201, 0.3182, 0.3313], ["O", 0.376, 0.6923, 0.2337], ["O", 0.0472, 0.759, 0.3286], ["O", 0.0426, 0.377, 0.8551], ["O", 0.073, 0.5566, 0.477], ["Be", 0.1094, 0.5365, 0.2802], ["Be", 0.8678, 0.2192, 0.4608], ["O", 0.9082, 0.1398, 0.8894], ["O", 0.4731, 0.806, 0.5271], ["O", 0.6446, 0.8821, 0.7903], ["Sr", 0.0623, 0.7765, 0.5357], ["O", 0.8616, 0.0152, 0.646], ["O", 0.4651, 0.3395, 0.5301], ["O", 0.9726, 0.4796, 0.2659], ["O", 0.2971, 0.8683, 0.7146], ["Sr", 0.4854, 0.4689, 0.4504], ["O", 0.6126, 0.3665, 0.4271], ["Be", 0.6574, 0.0211, 0.7854], ["O", 0.4493, 0.0458, 0.5035], ["Be", 0.861, 0.4525, 0.3005], ["O", 0.6785, 0.6628, 0.4614], ["O", 0.8363, 0.8211, 0.7044], ["Sr", 0.5219, 0.2094, 0.8275], ["Be", 0.4794, 0.5122, 0.3305], ["Be", 0.7302, 0.3828, 0.697], ["Be", 0.3294, 0.3268, 0.5409], ["Be", 0.7234, 0.1448, 0.8425], ["O", 0.2721, 0.9313, 0.5764], ["O", 0.9332, 0.0425, 0.2379], ["Sr", 0.117, 0.9598, 0.7188], ["Be", 0.4078, 0.709, 0.5773], ["O", 0.6362, 0.2853, 0.7427], ["Be", 0.888, 0.9692, 0.6949], ["O", 0.0085, 0.9511, 0.5395], ["Be", 0.0417, 0.0552, 0.2761], ["Be", 0.2713, 0.8109, 0.7682], ["O", 0.9838, 0.5282, 0.6108], ["Be", 0.6618, 0.714, 0.408], ["O", 0.992, 0.7249, 0.451], ["O", 0.2354, 0.5447, 0.7087], ["Sr", 0.8466, 0.8878, 0.4709], ["Sr", 0.1153, 0.1986, 0.6203], ["Be", 0.344, 0.5057, 0.5591], ["O", 0.3728, 0.151, 0.3671], ["O", 0.0889, 0.8249, 0.6411], ["O", 0.066, 0.1649, 0.3131], ["Be", 0.3704, 0.0124, 0.7222], ["Sr", 0.3015, 0.6298, 0.4759], ["O", 0.2324, 0.489, 0.8058], ["Sr", 0.0559, 0.4259, 0.549], ["O", 0.2765, 0.9437, 0.3134], ["Sr", 0.1231, 0.2517, 0.4581], ["O", 0.3418, 0.0634, 0.7722], ["O", 0.396, 0.7266, 0.3824], ["Sr", 0.9554, 0.2728, 0.2534], ["O", 0.9458, 0.3228, 0.4185], ["O", 0.305, 0.4387, 0.505], ["Be", 0.1691, 0.5023, 0.8543], ["Be", 0.0899, 0.2135, 0.745], ["O", 0.7768, 0.5078, 0.3108], ["O", 0.7166, 0.8672, 0.5452], ["O", 0.5844, 0.044, 0.8352], ["Be", 0.4525, 0.6559, 0.3585], ["Sr", 0.3921, 0.8404, 0.303], ["Be", 0.3862, 0.0451, 0.3442], ["Sr", 0.2111, 0.373, 0.3404], ["O", 0.7274, 0.1287, 0.4535], ["Sr", 0.4837, 0.9863, 0.5957], ["O", 0.3288, 0.2338, 0.8522], ["O", 0.7338, 0.0584, 0.2661], ["Be", 0.2652, 0.5921, 0.7646], ["Sr", 0.9126, 0.6415, 0.6708], ["O", 0.2096, 0.1885, 0.5281], ["O", 0.8005, 0.1326, 0.7976], ["O", 0.8609, 0.3891, 0.6914], ["Be", 0.7703, 0.8723, 0.3649], ["O", 0.4025, 0.5737, 0.3079], ["Sr", 0.6014, 0.3077, 0.3407], ["Sr", 0.5264, 0.928, 0.4466], ["O", 0.8681, 0.6483, 0.5767], ["Sr", 0.4204, 0.2507, 0.6399], ["Be", 0.3153, 0.9868, 0.5226], ["O", 0.9777, 0.3061, 0.6282], ["Be", 0.7994, 0.9716, 0.2733], ["Sr", 0.8456, 0.176, 0.7029], ["O", 0.5931, 0.4487, 0.8062], ["O", 0.1358, 0.2319, 0.8047], ["O", 0.5087, 0.0394, 0.353], ["Sr", 0.3805, 0.4123, 0.783], ["O", 0.3236, 0.3878, 0.5956], ["O", 0.7734, 0.4105, 0.5537], ["Be", 0.3149, 0.5684, 0.2643], ["O", 0.5084, 0.4161, 0.7068], ["O", 0.7386, 0.5107, 0.7217], ["Be", 0.9812, 0.0711, 0.356], ["O", 0.2102, 0.9868, 0.4896], ["O", 0.6731, 0.8595, 0.4048], ["Sr", 0.3797, 0.1851, 0.4595], ["Sr", 0.8025, 0.5812, 0.4073], ["O", 0.7924, 0.7616, 0.3714], ["O", 0.0645, 0.9473, 0.2795], ["Be", 0.6397, 0.4914, 0.676], ["Be", 0.1404, 0.0451, 0.5222], ["Sr", 0.6447, 0.5432, 0.5563], ["Sr", 0.4984, 0.8422, 0.7135], ["O", 0.6704, 0.1848, 0.5921], ["O", 0.9434, 0.2218, 0.5072], ["O", 0.6734, 0.6208, 0.6483], ["O", 0.1879, 0.5048, 0.4022], ["Be", 0.2278, 0.9768, 0.8076], ["O", 0.6624, 0.3839, 0.6421], ["Be", 0.6119, 0.4177, 0.7501], ["O", 0.1863, 0.7281, 0.4043], ["O", 0.7915, 0.2718, 0.8689], ["O", 0.724, 0.8259, 0.2597], ["O", 0.2007, 0.3041, 0.7056], ["O", 0.6237, 0.0585, 0.7302], ["Be", 0.1372, 0.8857, 0.3002], ["O", 0.1765, 0.4619, 0.2617], ["O", 0.463, 0.097, 0.6814], ["Sr", 0.8787, 0.3949, 0.789], ["O", 0.4293, 0.7778, 0.6293], ["Be", 0.0482, 0.7337, 0.798], ["Be", 0.0931, 0.6731, 0.3522], ["Sr", 0.4254, 0.551, 0.6601], ["Sr", 0.1167, 0.912, 0.4018], ["Be", 0.6918, 0.7128, 0.6918], ["O", 0.2708, 0.5876, 0.5717], ["Be", 0.1538, 0.399, 0.7144], ["O", 0.0078, 0.606, 0.8228], ["O", 0.0089, 0.0473, 0.4092], ["O", 0.8442, 0.991, 0.3321], ["Be", 0.5786, 0.7722, 0.5413], ["O", 0.985, 0.0693, 0.7313], ["Be", 0.1911, 0.155, 0.8276], ["O", 0.5397, 0.6069, 0.3763], ["Be", 0.9054, 0.3847, 0.3764], ["Be", 0.8483, 0.7509, 0.7564], ["Sr", 0.8016, 0.0949, 0.5706], ["Be", 0.9413, 0.4037, 0.6443], ["O", 0.21, 0.0726, 0.641], ["Be", 0.0572, 0.4759, 0.4255], ["Sr", 0.7262, 0.0984, 0.3605], ["Be", 0.5787, 0.1513, 0.7167], ["O", 0.0372, 0.3255, 0.7509], ["O", 0.4953, 0.6337, 0.566], ["O", 0.9808, 0.5298, 0.3855], ["O", 0.583, 0.7033, 0.7209], ["Sr", 0.4688, 0.7852, 0.8527], ["Sr", 0.8851, 0.997, 0.8174], ["Be", 0.2423, 0.645, 0.3768], ["Be", 0.7033, 0.3205, 0.5994], ["Be", 0.6312, 0.5908, 0.8135], ["Sr", 0.8582, 0.7271, 0.2871], ["Sr", 0.2095, 0.6955, 0.6463], ["O", 0.2993, 0.2981, 0.4057], ["O", 0.2332, 0.6276, 0.8824], ["Be", 0.0636, 0.6532, 0.4387], ["O", 0.971, 0.7513, 0.7574], ["O", 0.5285, 0.6302, 0.8191], ["Sr", 0.8537, 0.8362, 0.6016], ["Be", 0.625, 0.7444, 0.7799], ["H", 0.6902, 0.045, 0.2343], ["H", 0.6439, 0.7898, 0.2431], ["H", 0.3283, 0.6915, 0.2047], ["H", 0.9181, 0.9868, 0.2098], ["H", 0.9778, 0.1526, 0.9104], ["H", 0.1978, 0.6348, 0.9138], ["H", 0.3325, 0.2724, 0.8844], ["H", 0.0702, 0.6195, 0.8481]]}, "structure_after_r2scan": {"lattice_angstrom": [[12.271, 0.0, 0.0], [-6.135, 10.627, 0.0], [0.0, 0.0, 26.328]], "sites_fractional": [["Mo", 0.2469, 0.6877, 0.058], ["Te", 0.9155, 0.3573, 0.9898], ["Te", 0.9128, 0.3539, 0.1258], ["Mo", 0.4147, 0.0253, 0.0571], ["Te", 0.0798, 0.6894, 0.9906], ["Te", 0.082, 0.6902, 0.1269], ["Mo", 0.2505, 0.1892, 0.0588], ["Te", 0.915, 0.8572, 0.9897], ["Te", 0.915, 0.8564, 0.1256], ["Mo", 0.4162, 0.5231, 0.0585], ["Te", 0.0846, 0.1897, 0.9905], ["Te", 0.0825, 0.1898, 0.1261], ["Mo", 0.5822, 0.8561, 0.0579], ["Te", 0.249, 0.5201, 0.9904], ["Te", 0.2472, 0.5207, 0.1258], ["Mo", 0.5835, 0.3571, 0.058], ["Te", 0.2482, 0.024, 0.9889], ["Te", 0.2497, 0.0229, 0.1271], ["Mo", 0.7474, 0.6891, 0.0579], ["Te", 0.416, 0.3565, 0.9902], ["Te", 0.417, 0.3567, 0.127], ["Mo", 0.9141, 0.0239, 0.0577], ["Te", 0.5812, 0.6893, 0.9894], ["Te", 0.5818, 0.6902, 0.1268], ["Mo", 0.7465, 0.1883, 0.0566], ["Te", 0.4143, 0.8556, 0.9899], ["Te", 0.4152, 0.8586, 0.1249], ["Mo", 0.9141, 0.5233, 0.0588], ["Te", 0.5816, 0.191, 0.988], ["Te", 0.5819, 0.1894, 0.1258], ["Mo", 0.0835, 0.8581, 0.0581], ["Te", 0.749, 0.5234, 0.9894], ["Te", 0.7482, 0.5239, 0.127], ["Mo", 0.0813, 0.3552, 0.0581], ["Te", 0.7471, 0.0218, 0.9885], ["Te", 0.7471, 0.0236, 0.1256], ["Be", 0.8678, 0.522, 0.5818], ["Be", 0.0853, 0.3471, 0.8029], ["O", 0.3076, 0.7278, 0.7778], ["Be", 0.9019, 0.2673, 0.8778], ["O", 0.4308, 0.3704, 0.327], ["Sr", 0.6426, 0.2588, 0.5], ["O", 0.1093, 0.0163, 0.8205], ["O", 0.7275, 0.7195, 0.7959], ["O", 0.1688, 0.8364, 0.8055], ["Be", 0.3504, 0.2589, 0.3637], ["O", 0.1798, 0.641, 0.3188], ["Be", 0.1748, 0.9472, 0.6191], ["O", 0.8112, 0.3109, 0.3356], ["O", 0.3674, 0.6879, 0.2331], ["O", 0.045, 0.7656, 0.3266], ["O", 0.022, 0.3779, 0.8536], ["O", 0.0643, 0.5562, 0.4799], ["Be", 0.0998, 0.5325, 0.2811], ["Be", 0.8609, 0.2152, 0.4689], ["O", 0.9205, 0.1539, 0.8953], ["O", 0.4698, 0.8025, 0.5267], ["O", 0.6259, 0.8809, 0.7915], ["Sr", 0.0517, 0.7628, 0.5356], ["O", 0.8567, 0.0209, 0.6418], ["O", 0.4619, 0.3378, 0.5305], ["O", 0.9616, 0.4739, 0.2693], ["O", 0.2775, 0.8707, 0.7138], ["Sr", 0.474, 0.4591, 0.4503], ["O", 0.6037, 0.3551, 0.428], ["Be", 0.6402, 0.0211, 0.7873], ["O", 0.4482, 0.0494, 0.5122], ["Be", 0.8527, 0.4473, 0.3051], ["O", 0.6646, 0.6514, 0.4606], ["O", 0.8173, 0.8251, 0.7045], ["Sr", 0.4987, 0.2071, 0.8262], ["Be", 0.4707, 0.507, 0.3306], ["Be", 0.7168, 0.3847, 0.6994], ["Be", 0.3236, 0.3232, 0.5408], ["Be", 0.7023, 0.1414, 0.8469], ["O", 0.2589, 0.9192, 0.5806], ["O", 0.9242, 0.0441, 0.2371], ["Sr", 0.0986, 0.9656, 0.7184], ["Be", 0.4, 0.7082, 0.5773], ["O", 0.6229, 0.2843, 0.7442], ["Be", 0.8717, 0.9728, 0.6932], ["O", 0.0034, 0.9447, 0.5377], ["Be", 0.0332, 0.0574, 0.2755], ["Be", 0.2501, 0.8109, 0.7673], ["O", 0.9838, 0.5418, 0.6169], ["Be", 0.6489, 0.7068, 0.408], ["O", 0.978, 0.7214, 0.4503], ["O", 0.2126, 0.5446, 0.7061], ["Sr", 0.8431, 0.866, 0.4705], ["Sr", 0.1044, 0.1981, 0.62], ["Be", 0.3334, 0.5011, 0.559], ["O", 0.3623, 0.1421, 0.3685], ["O", 0.0608, 0.828, 0.6393], ["O", 0.0537, 0.1636, 0.3141], ["Be", 0.3508, 0.0146, 0.7223], ["Sr", 0.2901, 0.6225, 0.4769], ["O", 0.2119, 0.4899, 0.8046], ["Sr", 0.0378, 0.4241, 0.5552], ["O", 0.2764, 0.9419, 0.3106], ["Sr", 0.1117, 0.2418, 0.4608], ["O", 0.3189, 0.0638, 0.7719], ["O", 0.383, 0.7189, 0.3838], ["Sr", 0.9424, 0.2673, 0.2578], ["O", 0.9324, 0.3139, 0.4248], ["O", 0.2972, 0.4329, 0.5048], ["Be", 0.1481, 0.5031, 0.8526], ["Be", 0.07, 0.2186, 0.7438], ["O", 0.7675, 0.5024, 0.3137], ["O", 0.7097, 0.8415, 0.5441], ["O", 0.5638, 0.0423, 0.8376], ["Be", 0.4401, 0.6489, 0.3594], ["Sr", 0.3947, 0.8389, 0.3044], ["Be", 0.3802, 0.0393, 0.3451], ["Sr", 0.2033, 0.3693, 0.3423], ["O", 0.7195, 0.1209, 0.4639], ["Sr", 0.4758, 0.9937, 0.605], ["O", 0.3098, 0.2338, 0.8516], ["O", 0.7198, 0.0514, 0.2694], ["Be", 0.2401, 0.588, 0.7616], ["Sr", 0.8977, 0.6417, 0.6742], ["O", 0.2085, 0.182, 0.5271], ["O", 0.7817, 0.1332, 0.8018], ["O", 0.8514, 0.3976, 0.6946], ["Be", 0.7616, 0.8677, 0.3661], ["O", 0.3934, 0.569, 0.3078], ["Sr", 0.5913, 0.2973, 0.341], ["Sr", 0.5167, 0.9263, 0.45], ["O", 0.8509, 0.6342, 0.5744], ["Sr", 0.41, 0.2538, 0.639], ["Be", 0.3093, 0.9796, 0.5277], ["O", 0.0223, 0.3539, 0.6481], ["Be", 0.789, 0.9671, 0.2729], ["Sr", 0.8248, 0.1772, 0.6978], ["O", 0.5702, 0.4457, 0.8067], ["O", 0.1158, 0.2328, 0.8051], ["O", 0.5029, 0.0346, 0.3571], ["Sr", 0.3558, 0.4095, 0.7799], ["O", 0.3152, 0.3834, 0.5951], ["O", 0.7902, 0.389, 0.5619], ["Be", 0.3047, 0.5643, 0.2645], ["O", 0.4929, 0.4152, 0.7063], ["O", 0.7213, 0.5101, 0.7232], ["Be", 0.9717, 0.0643, 0.3562], ["O", 0.2076, 0.9768, 0.4913], ["O", 0.6637, 0.8556, 0.4054], ["Sr", 0.3728, 0.1771, 0.4618], ["Sr", 0.7875, 0.5721, 0.4077], ["O", 0.7788, 0.7537, 0.3715], ["O", 0.0653, 0.9556, 0.2776], ["Be", 0.6259, 0.4927, 0.677], ["Be", 0.137, 0.0374, 0.5224], ["Sr", 0.6311, 0.5487, 0.5581], ["Sr", 0.4798, 0.839, 0.7151], ["O", 0.6846, 0.1747, 0.612], ["O", 0.9394, 0.2189, 0.5152], ["O", 0.6628, 0.6215, 0.6489], ["O", 0.1722, 0.499, 0.403], ["Be", 0.206, 0.9763, 0.8078], ["O", 0.6543, 0.381, 0.6428], ["Be", 0.594, 0.4186, 0.751], ["O", 0.1718, 0.7239, 0.4031], ["O", 0.7738, 0.2624, 0.8772], ["O", 0.7203, 0.8239, 0.2554], ["O", 0.182, 0.3023, 0.7046], ["O", 0.6069, 0.0564, 0.7319], ["Be", 0.1366, 0.8923, 0.2982], ["O", 0.1662, 0.4578, 0.2623], ["O", 0.4482, 0.0997, 0.683], ["Sr", 0.8591, 0.3866, 0.7912], ["O", 0.423, 0.7797, 0.6289], ["Be", 0.0277, 0.7351, 0.798], ["Be", 0.0995, 0.6889, 0.349], ["Sr", 0.4014, 0.5459, 0.661], ["Sr", 0.1128, 0.9097, 0.4033], ["Be", 0.6742, 0.7146, 0.691], ["O", 0.2613, 0.5856, 0.5712], ["Be", 0.1139, 0.3899, 0.7001], ["O", 0.9854, 0.605, 0.8214], ["O", 0.9977, 0.0391, 0.4094], ["O", 0.8351, 0.983, 0.3314], ["Be", 0.569, 0.7603, 0.5408], ["O", 0.9637, 0.0712, 0.731], ["Be", 0.1721, 0.1565, 0.8276], ["O", 0.5272, 0.6, 0.3769], ["Be", 0.8901, 0.3751, 0.3826], ["Be", 0.8294, 0.7548, 0.7568], ["Sr", 0.77, 0.0602, 0.5631], ["Be", 0.9547, 0.4303, 0.6551], ["O", 0.2003, 0.0736, 0.6402], ["Be", 0.044, 0.4701, 0.4295], ["Sr", 0.7225, 0.0915, 0.3669], ["Be", 0.5645, 0.1509, 0.7178], ["O", 0.0149, 0.3216, 0.7499], ["O", 0.4812, 0.6268, 0.5668], ["O", 0.9618, 0.5187, 0.3922], ["O", 0.5641, 0.7012, 0.7208], ["Sr", 0.4442, 0.779, 0.8504], ["Sr", 0.8717, 0.0017, 0.8173], ["Be", 0.2296, 0.6392, 0.3776], ["Be", 0.7105, 0.3105, 0.6093], ["Be", 0.6091, 0.5878, 0.8137], ["Sr", 0.8499, 0.7241, 0.2887], ["Sr", 0.2027, 0.7048, 0.6444], ["O", 0.2867, 0.2879, 0.4068], ["O", 0.2113, 0.6262, 0.8826], ["Be", 0.0451, 0.6437, 0.4371], ["O", 0.9532, 0.7571, 0.7576], ["O", 0.507, 0.628, 0.8189], ["Sr", 0.8576, 0.8351, 0.6035], ["Be", 0.6068, 0.743, 0.7803], ["H", 0.6753, 0.0432, 0.2383], ["H", 0.6362, 0.7827, 0.242], ["H", 0.3154, 0.6869, 0.2056], ["H", 0.9107, 0.9873, 0.2094], ["H", 0.0097, 0.1869, 0.8913], ["H", 0.1683, 0.6378, 0.9107], ["H", 0.3207, 0.2872, 0.8802], ["H", 0.0499, 0.6186, 0.8457]]}, "definitions": "The barrier for holes is the channel's valence edge less the insulator's, and that for electrons is the insulator's conduction edge less the channel's. By our own rule, the glass's valence edge passes over one filled level for every 20 anions, which in oxides usually puts it 0.2 to 0.7 eV under the highest, and with nitrogen can put it further. Its conduction edge passes over up to as many empty levels that are spread over fewer than ten atoms.", "run_times": ["r²SCAN and HSE06 on the channel in our DFT code, 2 runs (3 to 12 atoms): 17 to 235 s each on 16 vCPUs (AMD EPYC, Intel Xeon).", "melt, quench and vibrations of the glass with PET-MAD, 6 runs (126 atoms): 2,627 to 2,854 s each on 4 vCPUs (AMD EPYC).", "r²SCAN relaxation of the glass in our DFT code, 6 runs (126 atoms): 88 to 241 s each on 16 vCPUs (AMD EPYC).", "levels of the glass in our DFT code, once with HSE06 and twice with dielectric-dependent PBE0, 6 runs (126 atoms): 231 to 379 s each on 16 vCPUs (AMD EPYC).", "melt and quench of the film with PET-MAD, 16 runs (182 atoms): 2,975 to 3,681 s each on 4 vCPUs (AMD EPYC).", "relaxation of the sheet on the film with PET-MAD and D3, 16 runs (218 atoms): 754 to 1,053 s each on 4 vCPUs (AMD EPYC).", "r²SCAN+rVV10 relaxation of the stack in our DFT code, 16 runs (218 atoms): 121 to 629 s each on 16 vCPUs (AMD EPYC, Intel Xeon)."]}